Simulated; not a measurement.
{"formula": "Ba2Rh3Ge", "space_group": "R-3m", "property": "Bader charges", "method": {"name": "r²SCAN, with Bader's analysis of the density", "program": "our DFT code", "known_error": "In our tests on over 100 crystals, our DFT code's and VASP's mean charges of an element differed by 0.01 e in the median, and by about 0.3 e at most, in perchlorates, where our DFT code's match a calculation with all the electrons."}, "notes": ["A Bader charge is not an oxidation state: in a salt it's usually smaller, and in an alloy it also counts how the atoms share the space.", "Our own script averages the atoms' charges, and gives any maximum of the density on a bond between two like atoms of a non-metal or metalloid to those atoms.", "Electrons between the atoms, as in an electride, count as an atom's unless the density has a maximum there."], "values": {"mean_charges_e": {"Ba": 1.08, "Rh": -0.65, "Ge": -0.22}, "mean_basin_volumes_Å3": {"Ba": 21.8, "Rh": 20.3, "Ge": 18.1}}, "structure": {"cell": {"a": 5.86, "c": 12.364}, "sites": [["Ba", "6c", 0, 0, 0.3686], ["Rh", "9d", 0.5, 0, 0.5], ["Ge", "3a", 0, 0, 0]], "relaxed_in": "r²SCAN", "starting_structure": "a calculated one from the Alexandria database"}, "ground_state": {"method": "r²SCAN", "program": "our DFT code", "energy_above_hull_meV_per_atom": 63, "magnetic_order": "none"}, "run_times": {"this_property": ["Our DFT code, r²SCAN single point with Bader charges (6 atoms, 784 k-points): 31 s on 4 vCPUs (Intel Xeon)."]}}